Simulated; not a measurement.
{"formula": "Fr3LiF4", "space_group": "C2/m", "property": "electric field gradients and quadrupole couplings", "method": {"name": "r²SCAN", "program": "dft", "known_error": "In our tests on 74 crystals, 83 quadrupole couplings of various elements lay typically 10% from the measured ones, and within 25% four times in five, though small ones can be far off."}, "notes": ["The gradients are for atoms at rest. Vzz is the tensor's principal value of largest size. A coupling is the size of eQVzz/h, for the isotope's tabulated quadrupole moment Q (Stone, IAEA, INDC(NDS)-0833, 2021). A site's number counts its element's sites in the structure's order.", "We haven't compared a gradient at Fr1, Fr2 and Fr3 with measurement, so the known error doesn't cover it.", "The values leave out spin–orbit coupling.", "The remaining notes are on the crystal's structure and ground state.", "Nearly all the compounds of Fr from which the hull is built are copies of like elements' compounds, so a missing competing phase is likelier than usual.", "The gap of a halide in r²SCAN is typically 25 to 35% too narrow, by our tests.", "With spin–orbit coupling a gap in r²SCAN is usually too narrow, so it needn't be nearer the real one than the gap without."], "caution": "Some of these results are doubtful; see the notes after them.", "values": {"sites": {"Fr1": {"Vzz_1e21_V_per_m2": 8.69, "asymmetry": 0.3}, "Fr2": {"Vzz_1e21_V_per_m2": -13.8, "asymmetry": 0.8}, "Fr3": {"Vzz_1e21_V_per_m2": -9.56, "asymmetry": 0.78}, "Li": {"Vzz_1e21_V_per_m2": -0.057, "asymmetry": 1.0, "isotope": "7Li", "quadrupole_coupling_size_MHz": 0.055, "highest_NQR_line_MHz": 0.032}, "F1": {"Vzz_1e21_V_per_m2": 0.76, "asymmetry": 0.06}, "F2": {"Vzz_1e21_V_per_m2": -0.66, "asymmetry": 0.59}, "F3": {"Vzz_1e21_V_per_m2": 0.89, "asymmetry": 0.26}, "F4": {"Vzz_1e21_V_per_m2": 1.39, "asymmetry": 0.39}}}, "structure": {"cell": {"a": 13.965, "b": 6.169, "c": 9.134, "beta": 104.11}, "sites": [["Fr", "4i", 0.0728, 0, 0.7324], ["Fr", "4i", 0.1916, 0, 0.1484], ["Fr", "4i", 0.3678, 0, 0.6003], ["Li", "4i", 0.421, 0, 0.0397], ["F", "4g", 0, 0.272, 0], ["F", "4i", 0.1447, 0, 0.4528], ["F", "4i", 0.2986, 0, 0.8968], ["F", "4i", 0.413, 0, 0.2449]], "relaxed_in": "r²SCAN", "starting_structure": "a guess, made by putting other elements into another crystal's structure, with its cell estimated from like compounds, by learned potentials and a fit to DFT's volumes"}, "ground_state": {"method": "r²SCAN", "program": "dft", "energy_above_hull_meV_per_atom": 15, "magnetic_order": "none"}, "notes_on_the_results": {"notes": ["Where the asymmetry is near 1, Vzz's sign and axis say little."]}, "run_times": {"this_property": ["r²SCAN single point with electric field gradients (16 atoms, 108 k-points): 26 s on 16 vCPUs (Intel Xeon)."]}}